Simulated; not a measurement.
{"formula": "LaZn2Ga2", "space_group": "I4/mmm", "property": "optical response and colour of a metal", "method": {"name": "r²SCAN", "program": "dft", "known_error": "In our tests on 21 metals, its reflectance near 633 nm missed the measured one by 4 percentage points in the median, but by 19 to 28 in copper, TiN and AuAl₂, and in an earlier test by 38 in VN."}, "notes": ["The spectrum is that of independent particles, without local fields or spin–orbit coupling. The free electrons' damping isn't calculated, but taken as 0.1 eV. The transitions between bands are smeared by 0.1 eV, and their lifetimes, which would smooth peaks and dips, are left out.", "A reflectance is a flat surface's at normal incidence, and the colour is that of its mirror reflection in daylight. They and ε are means over polarisations. The film is free-standing and has that mean ε, and the sunlight is AM1.5G. The sphere is far smaller than the wavelength, and a value for a range is a mean over photon energy. The dip is the lowest clear local minimum from 390 to 750 nm, and its place is only rough.", "r²SCAN misplaces the f levels of La, so the transitions from or to them are unreliable.", "The lowest plasmon is taken as the first energy at which ε₁ rises through zero with an ε₂ under 2, or under 5 if that zero is sharp. The strongest peak of energy loss can lie far higher. Over 8 eV ε₁ often grazes zero, so the plasmon can be many eV wide, and another zero could have counted. Its energy hasn't been tested against measurement."], "values": {"unscreened_plasma_energy_of_free_electrons_eV": 5.55, "least_unscreened_plasma_energy_over_polarisations_eV": 4.65, "polarisation_of_plasmon_and_onset": "across c", "lowest_plasmon_eV": 13.27, "interband_onset_eV": null, "reflectance_percent": {"450 nm": 57, "550 nm": 57, "633 nm": 60, "650 nm": 60}, "permittivity_at_633_nm": {"ε1": -4.5, "ε2": 26}, "dip_in_reflectance": {"wavelength_nm": 510, "reflectance_percent": 55}, "interband_ε2": {"0.5 eV": 37, "0.75 eV": 32, "1 eV": 27, "1.25 eV": 25, "1.5 eV": 23, "2 eV": 25, "3 eV": 18, "5 eV": 8.1}, "plasmonic_quality_−ε1/ε2_at_633_nm": 0.17, "colour_CIELAB": {"L*": 80, "a*": 3, "b*": 1, "C*": 3}, "sunlight_absorbed_by_an_opaque_piece_percent": 38, "daylight_through_a_10_nm_film_percent": 20, "width_of_hyperbolic_range_eV": 0.0, "absorption_of_a_small_sphere_in_water_um2_per_um3": {"400 to 700 nm": 13, "700 to 1350 nm": 5.2}, "mean_interband_ε2_from_800_to_2500_nm": 28}, "structure": {"cell": {"a": 4.303, "c": 10.542}, "sites": [["La", "2a", 0, 0, 0], ["Zn", "4e", 0, 0, 0.3835], ["Ga", "4d", 0, 0.5, 0.25]], "relaxed_in": "r²SCAN", "starting_structure": "a calculated one from the Alexandria database"}, "ground_state": {"method": "r²SCAN", "program": "dft", "energy_above_hull_meV_per_atom": 38, "magnetic_order": "none"}, "notes_on_the_results": {"notes": ["The free electrons' plasma energy is 5.55 eV (5.9 across c and 4.6 along c). The plasmon is given for light polarised across c, where the crystal conducts best. That polarisation's ε₁ first rises through zero at 1.46 eV, but with an ε₂ of 24 that is too damped to count as a plasmon. The lowest zero that is sharp, or has little loss, is the plasmon at 13.27 eV.", "Up to 8 eV, the mean ε₂ of the transitions between bands has a local peak of 29 at 1.8 eV. For light polarised across c, the ε₂ of the transitions between bands is already over 1 at 0.3 eV, the lowest energy that is looked at, so no onset is given. A clear window, in which it stays under 1 just above the plasmon, is looked for only where the plasmon lies under 5 eV.", "At 633 nm, by axis, ε is −7.0 + 30i across c and 0.54 + 19i along c. Depending on the polarisation, it reflects 64% across c and 52% along c, a contrast of 12 points.", "The absorption of a small sphere of it in water has no strong, clear peak between 0.5 and 5 eV, but rises to 65 μm² per μm³ by 5 eV. The sphere's plasmon needs ε₁ near −3.5 and a small ε₂.", "From 1.75 eV to 3.04 eV, ε₁ is negative for one polarisation and positive for another, and that is the widest of several such stretches. But to count as hyperbolic it has to be larger in size than ε₂ in both, and no such range is 0.05 eV wide. Within that stretch it comes nearest at 2.72 eV, where ε is −7.2 + 19i across c and 2.6 + 17i along c.", "The remaining notes are on the crystal's structure and ground state.", "The crystal lies 38 meV per atom above another structure of this formula, one from Alexandria in space group I4/mmm too but with its atoms arranged differently."]}, "run_times": {"this_property": ["r²SCAN single point with independent-particle optics (5 atoms, 576 k-points, 41 empty bands, k·p interpolation between the k-points): 2.5 min on 4 vCPUs (AMD EPYC)."]}}